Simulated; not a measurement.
{"series": "desorption of a radical, as the reaction changes (crystal: GaN; face: (0001)-2×2 with N adatoms; cover of the other sites: H; other atom's group: H)", "what_changes": "the reaction", "about": "These values are gathered from the members' own records, and the series may have further members that aren't given here. A pair of members is compared in the methods that have both. The methods disagree on it if two put it in opposite orders, each by more than any stated margin, and it's otherwise too close to tell if one is within that margin. Signs are counted likewise. A percentage is null where the mean size is within the margin. Agreement between methods doesn't show that they're right.", "quantities": [{"quantity": "the desorption energy, in eV", "methods_and_checks": ["Plane-wave PAW DFT on slabs in the DFT code, with no zero-point terms. A learned potential proposed the structures, r²SCAN+rVV10 converged them, and any other method is a single point on those. Too few measurements were found to check this sort of step. Against the measured barrier to methyl's desorption from GaAs(001), whose face and coverage needn't be ours, r²SCAN+rVV10 was 0.37 eV too low (19% of its size). On the same structures the error was 0.26 eV (13%) in HSE06-D3(BJ), 0.36 eV (18%) in rev-vdW-DF2, 0.74 eV (38%) in RPBE. RPBE has no dispersion term, so can put a state that dispersion binds, as it does a large adsorbed molecule, far too high. The methods' agreement is therefore also counted without it."], "members": [{"member": "CH₃* → CH₃(g), at a surface N adatom", "r²SCAN+rVV10": 3.75, "HSE06-D3(BJ)": 4.09, "rev-vdW-DF2": 4.01, "RPBE": 3.55, "ωB97M-V": 4.18}, {"member": "Cl* → Cl(g), at a surface Ga atom", "r²SCAN+rVV10": 5.02, "HSE06-D3(BJ)": 5.11, "rev-vdW-DF2": 4.82, "RPBE": 4.38}, {"member": "C₂H₅* → C₂H₅(g), at a surface N adatom", "r²SCAN+rVV10": 3.73, "HSE06-D3(BJ)": 4.06, "rev-vdW-DF2": 3.94, "RPBE": 3.31, "ωB97M-V": 4.2}, {"member": "H* → H(g), at a surface N adatom", "r²SCAN+rVV10": 4.85, "HSE06-D3(BJ)": 4.96, "rev-vdW-DF2": 4.93, "RPBE": 4.66, "ωB97M-V": 5.14}], "agreement": {"margin": 0.03, "all methods but RPBE": {"on_each_member's_sign": {"agree": 4, "disagree": 0}, "on_each_pair's_order": {"agree": 4, "disagree": 1, "too_close_to_tell": 1}}, "all methods": {"on_each_member's_sign": {"agree": 4, "disagree": 0}, "on_each_pair's_order": {"agree": 4, "disagree": 1, "too_close_to_tell": 1}}, "HSE06-D3(BJ) against r²SCAN+rVV10": {"on_each_member's_sign": {"agree": 4, "disagree": 0}, "on_each_pair's_order": {"agree": 5, "disagree": 0, "too_close_to_tell": 1}, "mean_difference": 0.218, "mean_absolute_difference_as_percent_of_the_mean_size": 5.0, "mean_absolute_difference_in_changes_between_members_as_percent_of_their_mean_size": 19.5}, "rev-vdW-DF2 against r²SCAN+rVV10": {"on_each_member's_sign": {"agree": 4, "disagree": 0}, "on_each_pair's_order": {"agree": 4, "disagree": 1, "too_close_to_tell": 1}, "mean_difference": 0.0875, "mean_absolute_difference_as_percent_of_the_mean_size": 4.3, "mean_absolute_difference_in_changes_between_members_as_percent_of_their_mean_size": 30.4}, "ωB97M-V against r²SCAN+rVV10": {"on_each_member's_sign": {"agree": 3, "disagree": 0}, "on_each_pair's_order": {"agree": 2, "disagree": 0, "too_close_to_tell": 1}, "mean_difference": 0.397, "mean_absolute_difference_as_percent_of_the_mean_size": 9.7, "mean_absolute_difference_in_changes_between_members_as_percent_of_their_mean_size": 16.1}, "RPBE against r²SCAN+rVV10": {"on_each_member's_sign": {"agree": 4, "disagree": 0}, "on_each_pair's_order": {"agree": 4, "disagree": 1, "too_close_to_tell": 1}, "mean_difference": -0.362, "mean_absolute_difference_as_percent_of_the_mean_size": 8.4, "mean_absolute_difference_in_changes_between_members_as_percent_of_their_mean_size": 31.6}}}]}